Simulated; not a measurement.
{"formula": "Sr2Cu0.25Pd0.75O3", "space_group": "Immm", "property": "random alloy", "of": {"alloy": "Sr2Cu1-xPdxO3", "x": 0.75}, "method": {"name": "r²SCAN on a special quasirandom cell of 96 atoms, at 0 K and without the entropy of mixing; the gap is HSE06's without spin–orbit coupling, from that cell's highest filled level to its lowest empty one", "program": "The DFT code, and icet 4.0 for the arrangement", "known_error": "In our tests on nine magnetic oxides of copper, HSE06's gap was always wider than the measured one, by 1.4 eV on average."}, "notes": ["The gap is that of one small arrangement, whose outermost levels may lie on a few atoms, so it can differ in a larger cell.", "In our tests two codes' mixing energies differed by up to 1.3 meV per atom, which here would be 0.04 eV in the interaction parameter.", "Without a U, r²SCAN's gap in a compound with moments on an open d shell can be several times too narrow, or missing.", "r²SCAN can choose the wrong magnetic order for an end member, or give one to a crystal that really has none.", "The cell holds only 4 Cu atoms, so it is a rough stand-in for a random alloy.", "The distances are means over each shared site's 4 nearest atoms.", "Our list of phases has no other structure of this formula, so none was compared.", "r²SCAN binds monovalent Cu in oxides too weakly against divalent Cu and the metal, by about 0.1 eV for each Cu atom in our test against measurement. So it makes Cu₂O unstable against CuO and Cu, though the real one is stable."], "values": {"band_gap_eV": 2.45, "mixing_energy_meV_per_atom": -3.4, "interaction_parameter_eV_per_shared_site": -0.108, "formation_energy_eV_per_atom": -2.295, "net_spin_moment_μB_per_atom": 0.0, "mean_sizes_of_spin_moments_in_atomic_spheres_μB": {"Cu": 0.51}, "density_g_per_cm3": 5.92, "volume_Å3_per_atom": 14.92, "volume_above_vegards_law_percent": 0.0, "mean_nearest_neighbour_distances_Å": {"Cu–O": 1.95, "Pd–O": 2.03}}, "structure": {"cell": {"a": 3.528, "b": 3.972, "c": 12.774}, "sites": [["Sr", "4i", 0, 0, 0.3529], [{"Cu": 0.25, "Pd": 0.75}, "2a", 0, 0, 0], ["O", "2d", 0.5, 0, 0.5], ["O", "4i", 0, 0, 0.1588]], "relaxed_in": "r²SCAN", "starting_structure": "one between the relaxed Sr2CuO3 and Sr2PdO3, both begun in the structure of Sr2CuO3, which is a measured one from the Crystallography Open Database"}, "ground_state": {"method": "r²SCAN", "program": "dft", "energy_above_hull_meV_per_atom": 0}, "notes_on_the_results": {"notes": ["By a learned potential, Sr2PdO3 would distort in this structure and gain 3 meV per atom. Its energy and volume leave that out, while the alloy's cell was free to distort, so the mixing energy may be too low, and the departure from Vegard's law may be the distortion's.", "The cell's spins were started in the antiferromagnetic order that was found for Sr2CuO3. No other start was tried, so a lower state may exist, and a real alloy's spins may be disordered. The mixing energy is taken from each end member's own lowest state, which for Sr2PdO3 has no moments.", "The structure is the supercell's average, in Sr2CuO3's symmetry, and the atoms lie up to 0.11 Å from its sites. A learned potential took the relaxation's first steps, and DFT finished it.", "The formation energy is relative to fcc Sr (ferromagnetic in r²SCAN, unlike the real metal; the moments lower it by about 8 meV per atom), fcc Pd (ferromagnetic in r²SCAN, unlike the real metal; the moments lower it by about 10 meV per atom), fcc Cu and O₂ molecules."]}, "run_times": {"this_property": ["r²SCAN single point, 15 runs: from 4 s (6 atoms, 336 k-points, light settings) to 14 s (12 atoms, 240 k-points, spin-polarised) on 4 vCPUs, summing to 1.9 min.", "r²SCAN single point, 5 runs (spin-polarised): from 5 s (12 atoms, 200 k-points, light settings) to 8.0 min (96 atoms, 40 k-points) on 16 vCPUs (AMD EPYC), summing to 8.4 min.", "r²SCAN relaxation, 4 runs: from 10 s (6 atoms, 480 k-points, 5 steps) to 16 s (12 atoms, 60 k-points, spin-polarised, 6 steps) on 4 vCPUs, summing to 51 s.", "r²SCAN relaxation, 2 runs (spin-polarised): 11 s (6 atoms, 480 k-points, 6 steps) and 5.2 min (96 atoms, 18 k-points, 5 steps) on 16 vCPUs (AMD EPYC).", "r²SCAN single point with band energies, 5 runs (spin-polarised): from 14 s (12 atoms, 240 k-points, bands at 15 k-points) to 20 min (96 atoms, 40 k-points, bands at 97 k-points) on 16 vCPUs (AMD EPYC), summing to 37 min.", "r²SCAN single point with band energies, 2 runs (6 atoms, 243 k-points): 10 s (bands at 23 k-points) and 11 s (bands at 216 k-points) on 4 vCPUs (AMD EPYC).", "The learned potential PET-MAD, first guess at the structure, which DFT may not use (6 atoms): 14 s on 4 vCPUs (AMD EPYC).", "The learned potential PET-OMat, relaxations of the shaken end members, with the choice of their supercell (96 atoms): 94 s on 4 vCPUs (AMD EPYC).", "icet and the learned potential PET-OMat, search for a special quasirandom structure, and its relaxation to start DFT from (96 atoms): 78 s on 4 vCPUs (AMD EPYC).", "HSE06 single point with band energies (96 atoms, 4 k-points, bands at 3 k-points, spin-polarised): 7.8 min on 32 vCPUs (AMD EPYC).", "Together these used 18 vCPU-hours.", "Its runs, timed or not, include those on its pure end members."]}}